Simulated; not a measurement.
{"formula": "Bi3SbSe6", "space_group": "P2_1/m", "property": "Bader charges", "method": {"name": "r²SCAN+rVV10, with Bader's analysis of the density", "program": "our DFT code", "known_error": "In our tests on over 100 crystals, our DFT code's and VASP's mean charges of an element differed by 0.01 e in the median, and by about 0.3 e at most, in perchlorates, where our DFT code's match a calculation with all the electrons."}, "notes": ["Sites are numbered by element in the order of the structure's list, and are given only where an element's atoms differ by 0.05 e or more.", "A Bader charge is not an oxidation state: in a salt it's usually smaller, and in an alloy it also counts how the atoms share the space.", "Our own script averages the atoms' charges, and gives any maximum of the density on a bond between two like atoms of a non-metal or metalloid to those atoms.", "The values leave out spin–orbit coupling.", "The remaining notes are on the crystal's structure and ground state.", "The ground state's band edges weren't searched for again with spin–orbit coupling, so its gap with that may be too wide. The ground state's two gaps alone don't show whether spin–orbit coupling has inverted the bands.", "Without spin–orbit coupling, the gap in r²SCAN+rVV10 of a compound of Pb, Bi or Po can be far wider than the real one, as it is in PbTe and Bi₂Te₃.", "With spin–orbit coupling a gap in r²SCAN+rVV10 is usually too narrow, unless the bands are inverted, so it needn't be nearer the real one than the gap without."], "values": {"mean_charges_e": {"Bi": 1.13, "Sb": 1.01, "Se": -0.73}, "charges_of_unlike_sites_e": {"Bi1": 1.07, "Bi2": 1.14, "Bi3": 1.17, "Se1": -0.7, "Se2": -0.72, "Se3": -0.78, "Se4": -0.81, "Se5": -0.69, "Se6": -0.7}, "mean_basin_volumes_Å3": {"Bi": 24.4, "Sb": 24.7, "Se": 32.4}}, "structure": {"cell": {"a": 12.197, "b": 4.093, "c": 12.313, "beta": 107.94}, "sites": [["Bi", "2e", 0.0451, 0.25, 0.3364], ["Bi", "2e", 0.4246, 0.25, 0.8526], ["Bi", "2e", 0.6528, 0.25, 0.5692], ["Sb", "2e", 0.8157, 0.25, 0.0231], ["Se", "2e", 0.0349, 0.25, 0.8861], ["Se", "2e", 0.2344, 0.25, 0.2616], ["Se", "2e", 0.3906, 0.25, 0.0688], ["Se", "2e", 0.431, 0.25, 0.608], ["Se", "2e", 0.752, 0.25, 0.2088], ["Se", "2e", 0.8702, 0.25, 0.5069]], "relaxed_in": "r²SCAN+rVV10", "starting_structure": "a calculated one from the Alexandria database"}, "ground_state": {"method": "r²SCAN+rVV10", "program": "our DFT code", "energy_above_hull_meV_per_atom": 24, "magnetic_order": "none"}, "run_times": {"this_property": ["Our DFT code, r²SCAN+rVV10 single point with Bader charges (20 atoms, 81 k-points): 27 s on 16 vCPUs (AMD EPYC)."]}}